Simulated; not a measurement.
{"formula": "CsTlPbF4", "space_group": "I4mm", "property": "band gap", "method": {"name": "HSE06, without phonons or spin–orbit coupling, but for the values that name the coupling", "program": "dft", "known_error": "In our tests on ten halides of Tl or Pb, HSE06 without spin–orbit coupling missed the measured gap by 0.3 eV on average, either way."}, "notes": ["HSE06's band edges were sought on its k-mesh, at points where the ground state's bands lie at or near their edges, and where its own levels pointed to a narrower gap. So a place that symmetry doesn't fix is usually taken from those bands, and is only rough.", "The change that spin–orbit coupling makes to the gap is from HSE06 made self-consistent with it.", "In our tests on five halides of Tl or Pb, HSE06's gap with the coupling was 0.4 to 1.0 eV narrower than the measured one.", "Coordinates of k are in the reciprocal axes of the conventional cell."], "values": {"band_gap_eV": 4.02, "gap_type": "indirect, but nearly direct", "valence_top_at": "zone-boundary point k = (0.5, 0.5, 0)", "conduction_bottom_at": "near k = (0.52, 0, 0)", "least_direct_gap_eV": 4.04, "least_direct_gap_at": "zone-boundary point k = (0.5, 0.5, 0)", "band_gap_with_spin_orbit_eV": 3.63, "least_direct_gap_with_spin_orbit_eV": 3.65}, "structure": {"cell": {"a": 4.782, "c": 14.437}, "sites": [["Cs", "2a", 0, 0, 0], ["Tl", "2a", 0, 0, 0.2947], ["Pb", "2a", 0, 0, 0.6492], ["F", "2a", 0, 0, 0.4641], ["F", "2a", 0, 0, 0.8065], ["F", "4b", 0, 0.5, 0.1592]], "relaxed_in": "r²SCAN", "starting_structure": "a calculated one from the Alexandria database"}, "ground_state": {"method": "r²SCAN", "program": "dft", "energy_above_hull_meV_per_atom": 70, "band_gap_eV": 3.29, "band_gap_with_spin_orbit_eV": 2.94, "magnetic_order": "none"}, "run_times": {"this_property": ["HSE06 single point with band energies, 2 runs (7 atoms, 32 k-points, bands at 3 k-points): 7 to 12 s each on 16 vCPUs.", "HSE06+SOC single point with band energies (7 atoms, 32 k-points, bands at 3 k-points): 1.9 min on 16 vCPUs (Intel Xeon).", "Together these used 36 vCPU-minutes."]}}